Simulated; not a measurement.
{"formula": "Nb2O5", "space_group": "C2", "property": "relaxed structure and formation energy", "method": {"name": "r²SCAN", "program": "dft", "known_error": "On oxides and halides in our tests, it missed measured formation enthalpies by 0.07 eV per atom and volumes by 1% on average. Its competing phases and elements may have used one too. Put on one zero, their energies agreed within 0.13 meV per atom in nine of ten, but about one magnetic run in fifty ended in another state."}, "notes": ["A learned potential took the relaxation's first steps, and DFT finished it. No distortion of lower symmetry was looked for, except any that an order of spins or orbitals brings, so the crystal may be unstable against one.", "The hull is built from a list of measured and predicted phases of these elements, in the same method. Most of those were relaxed by a learned potential and then loosely by DFT, which in a few left the potential's cell as it was.", "In our tests the cohesive energies of 22 transition metals missed by 0.4 eV per atom on average, and a compound carries its elements' errors in proportion.", "A label such as O1 counts that element's sites, in the structure's order.", "The formation energy is relative to bcc Nb and O₂ molecules.", "The gap in r²SCAN is typically 20 to 30% too narrow, by our tests."], "structure": {"cell": {"a": 6.089, "b": 5.152, "c": 5.763, "beta": 118.44}, "sites": [["Nb", "4c", 0.1908, 0, 0.7944], ["O", "2a", 0, 0.2421, 0], ["O", "4c", 0.0765, 0.6739, 0.8529], ["O", "4c", 0.1758, 0.0224, 0.4633]], "relaxed_in": "r²SCAN", "before_relaxation": {"source": "a calculated one from the Materials Project", "space_group": "C2", "cell": {"a": 6.182, "b": 5.253, "c": 5.845, "beta": 118.62}, "sites": [["Nb", "4c", 0.1897, 0, 0.7951], ["O", "2a", 0, 0.2435, 0], ["O", "4c", 0.0769, 0.6748, 0.8537], ["O", "4c", 0.1769, 0.0216, 0.464]]}}, "values": {"formation_energy_eV_per_atom": -2.535, "energy_above_hull_meV_per_atom": 354, "cohesive_energy_eV_per_atom": 6.4, "band_gap_eV": 2.31, "gap_is_direct": false, "least_direct_gap_eV": 2.91, "density_g_per_cm3": 5.55, "volume_Å3_per_atom": 11.35, "magnetic_order": "none", "dimensions_of_bonding": 3, "is_polar": true, "nearest_neighbours_Å": {"Nb–O": 1.87}, "neighbours": {"Nb": "7 O at 1.87 to 2.38 Å [1 more O at 3.17 Å]", "O1": "4 Nb (2 at 2.14 and 2 at 2.37 Å)", "O2": "3 Nb (1 at 1.91, 1 at 2.05 and 1 at 2.38 Å, the nearest two 115° apart)", "O3": "2 Nb at 1.87 and 2.01 Å (104° apart)"}, "shortest_distances_of_other_pairs_Å": {"Nb–Nb": 3.07}, "lowest_mixture_of_other_formulas": [{"formula": "Nb12O29", "space_group": "C2/m", "share_of_atoms": 0.976, "formation_energy_eV_per_atom": -2.881, "structure_is_from": "the Materials Project"}, {"formula": "O2", "space_group": "C2/m", "share_of_atoms": 0.024, "formation_energy_eV_per_atom": -0.028, "structure_is_from": "the Materials Project"}], "energy_above_that_mixture_meV_per_atom": 279}, "measured": ["Measured on Nb2O5 (phase not stated): band gap 3.49 eV.", "Measured on Nb2O5 (orthorhombic, Pbam): band gap 3.5 eV.", "Measured on Nb2O5 (amorphous): band gap 3.4 eV.", "Measured on Nb2O5 (orthorhombic T-phase, Pbam): band gap 3.42 eV (powder, UV-vis spectroscopy).", "Measured on Nb2O5 (phase not stated): cohesive energy 6.85 eV per atom (atomization enthalpy at 298 K, from measured heats, thermochemical cycle).", "Measured on Nb2O5 (phase not stated): cohesive energy 6.79 eV per atom.", "Measured on Nb2O5 (phase not stated): density 4.47 g/cm³ (theoretical (fully dense)).", "Measured on Nb2O5 (phase not stated): density 4.47 g/cm³ (given as specific gravity).", "Measured on Nb2O5 (phase not stated): formation enthalpy -1900.8 kJ/mol, or -2.8144 eV/atom (298 K).", "Measured on Nb2O5 (phase not stated): formation enthalpy -1901 kJ/mol (298 K).", "Measured on Nb2O5 (phase not stated): formation enthalpy -1896.5 kJ/mol, or -2.808 eV/atom.", "Measured on Nb2O5 (C2/c): volume 11.91 Å³/atom (diffraction)."], "notes_on_the_results": {"notes": ["Through its 7 O, Nb shares a face with 1 Nb, edges with 3 Nb, and corners with 5 Nb.", "The crystal lies 354 meV per atom above another structure of this formula, a measured one (COD 1528678) in space group C2/c. That structure has a formation energy of −2.889 eV per atom and 12.1 Å³ per atom, and is listed with 14 atoms in its primitive cell. On its own mesh of k-points, that structure's gap is 3.1 eV in r²SCAN.", "No moments survive from a start with parallel spins.", "The band gap is indirect, from Γ to the zone-boundary point k = (0.5, 0.5, 0). The least direct gap lies at a point near k = (0, 0.55, 0). Here k is in the reciprocal axes of the conventional cell."]}, "run_times": {"relaxation_and_ground_state": ["r²SCAN single point, 2 runs (7 atoms): 14 s (128 k-points, spin-polarised) and 16 s (490 k-points) on 4 vCPUs (Intel Xeon).", "r²SCAN relaxation (7 atoms, 128 k-points, 7 steps): 9 s on 4 vCPUs (Intel Xeon Platinum 8488C).", "r²SCAN single point with band energies, 2 runs (7 atoms, 120 k-points): 8 s (bands at 31 k-points) and 26 s (bands at 210 k-points) on 4 vCPUs (Intel Xeon).", "Together these used 4.9 vCPU-minutes."]}}